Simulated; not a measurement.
{"formula": "Zr4C2SbSe", "space_group": "P-6m2", "property": "optical response and colour of a metal", "method": {"name": "r²SCAN", "program": "dft", "known_error": "In our tests on 21 metals, its reflectance near 633 nm missed the measured one by 4 percentage points in the median, but by 19 to 28 in copper, TiN and AuAl₂, and in an earlier test by 38 in VN."}, "notes": ["The spectrum is that of independent particles, without local fields or spin–orbit coupling. The free electrons' damping isn't calculated, but taken as 0.1 eV. The transitions between bands are smeared by 0.1 eV, and their lifetimes, which would smooth peaks and dips, are left out.", "A reflectance is a flat surface's at normal incidence, and the colour is that of its mirror reflection in daylight. They and ε are means over polarisations. The film is free-standing and has that mean ε, and the sunlight is AM1.5G. The sphere is far smaller than the wavelength, and a value for a range is a mean over photon energy.", "The lowest plasmon is taken as the first energy at which ε₁ rises through zero with an ε₂ under 2, or under 5 if that zero is sharp. The strongest peak of energy loss can lie far higher. Over 8 eV ε₁ often grazes zero, so the plasmon can be many eV wide, and another zero could have counted. Its energy hasn't been tested against measurement."], "structure": {"cell": {"a": 3.471, "c": 13.253}, "sites": [["Zr", "2g", 0, 0, 0.353], ["Zr", "2h", "1/3", "2/3", 0.1702], ["C", "2i", "2/3", "1/3", 0.2622], ["Sb", "1a", 0, 0, 0], ["Se", "1d", "1/3", "2/3", 0.5]], "relaxed_in": "r²SCAN", "starting_structure": "a calculated one from the Open Quantum Materials Database"}, "values": {"unscreened_plasma_energy_of_free_electrons_eV": 3.82, "least_unscreened_plasma_energy_over_polarisations_eV": 2.29, "polarisation_of_plasmon_and_onset": "across c", "lowest_plasmon_eV": 18.98, "interband_onset_eV": null, "reflectance_percent": {"450 nm": 41, "550 nm": 50, "633 nm": 52, "650 nm": 52}, "permittivity_at_633_nm": {"ε1": -0.56, "ε2": 16}, "interband_ε2": {"0.5 eV": 45, "0.75 eV": 39, "1 eV": 31, "1.25 eV": 28, "1.5 eV": 24, "2 eV": 15, "3 eV": 10, "5 eV": 11}, "plasmonic_quality_−ε1/ε2_at_633_nm": 0.04, "colour_CIELAB": {"L*": 76, "a*": 0, "b*": 9, "C*": 9}, "sunlight_absorbed_by_an_opaque_piece_percent": 46, "daylight_through_a_10_nm_film_percent": 33, "width_of_hyperbolic_range_eV": 0.0, "absorption_of_a_small_sphere_in_water_um2_per_um3": {"400 to 700 nm": 19, "700 to 1350 nm": 5.4}, "mean_interband_ε2_from_800_to_2500_nm": 33}, "ground_state": {"method": "r²SCAN", "program": "dft", "energy_above_hull_meV_per_atom": 8, "magnetic_order": "none"}, "notes_on_the_results": {"notes": ["The free electrons' plasma energy is 3.82 eV (4.4 across c and 2.3 along c). The plasmon is given for light polarised across c, where the crystal conducts best. That polarisation's ε₁ first rises through zero at 2.78 eV, but with an ε₂ of 8.6 that is too damped to count as a plasmon. The lowest zero that is sharp, or has little loss, is the plasmon at 18.98 eV.", "Up to 8 eV, the mean ε₂ of the transitions between bands has a local peak of 11 at 4.8 eV. For light polarised across c, the ε₂ of the transitions between bands is already over 1 at 0.3 eV, the lowest energy that is looked at, so no onset is given. A clear window, in which it stays under 1 just above the plasmon, is looked for only where the plasmon lies under 5 eV.", "At 633 nm, by axis, ε is −4.1 + 16i across c and 6.6 + 14i along c. Depending on the polarisation, it reflects 56% across c and 43% along c, a contrast of 13 points.", "The absorption of a small sphere of it in water has no strong, clear peak between 0.5 and 5 eV, but rises to 42 μm² per μm³ by 5 eV. The sphere's plasmon needs ε₁ near −3.5 and a small ε₂.", "From 0.50 eV to 2.78 eV, ε₁ is negative for one polarisation and positive for another, and that is the widest of several such stretches. But to count as hyperbolic it has to be larger in size than ε₂ in both, and no such range is 0.05 eV wide. Within that stretch it comes nearest at 2.20 eV, where ε is −5.0 + 13i across c and 7.8 + 14i along c."]}, "run_times": {"this_property": ["r²SCAN single point with independent-particle optics (8 atoms, 588 k-points, 107 bands, k·p interpolation between the k-points): 90 s on 4 vCPUs (AMD EPYC)."]}}